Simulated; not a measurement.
{"formula": "Sc2Mg2AgAu2Zn", "space_group": "P-4m2", "property": "orbital make-up of the electronic states", "method": {"name": "r²SCAN, with Löwdin's projections of the states", "program": "our DFT code", "known_error": "In our tests on 61 crystals, our DFT code and VASP agreed within 0.05 eV on a centre and 1 point on a share nine times in ten, but another choice of orbitals often changes a share by 10 to 60% of itself, and typically moves a centre by 0.1 eV, or by 0.3 for an early metal's d and 0.7 for a metal's p."}, "notes": ["Our DFT code projects the states on free atoms' orbitals, made orthogonal by Löwdin's method, and our own script averages over energy, so counts and shares are approximate.", "A shell's centre is the mean energy of the middle 80% of its filled states, over all its element's atoms, and its marks are the means around their 10% and 90% points. Its count includes its share of the bonds, so a formally empty shell has one too.", "In our tests against measurement (in arXiv:1505.05245 and arXiv:2007.11150), r²SCAN put the d states of Zn and Cd 1.6 to 3.2 eV too high.", "Energies are from the Fermi level, and states are counted down to −12 eV, or −17 for Sc 3d and Zn 3d. A shell may have gaps between its marks, so its centre is a mean and needn't be a level. Weight in a distant band can pull a mark far out, and the centre too.", "Densities of states are of both spins, and are converged to about 5%, except beside narrow peaks and in dips. Those at the Fermi level are averaged over about 0.1 eV, so beside a steep edge they take in its tail.", "The rest of the states lies in shells that aren't named, such as most elements' outer s, or in no orbital, as between the atoms. Most metals' empty p shells aren't projected on, so their neighbours' counts and shares take in part of that weight.", "The d shell of Sc is wide enough to take in part of the neighbours' states, so its weight in the filled states and at the Fermi level can be too high.", "These states are calculated without spin–orbit coupling, which would split Au 5d."], "structure": {"cell": {"a": 4.691, "c": 6.621}, "sites": [["Sc", "2g", 0, 0.5, 0.2543], ["Mg", "2g", 0, 0.5, 0.7493], ["Ag", "1a", 0, 0, 0], ["Au", "1b", 0.5, 0.5, 0], ["Au", "1d", 0, 0, 0.5], ["Zn", "1c", 0.5, 0.5, 0.5]], "relaxed_in": "r²SCAN", "starting_structure": "a calculated one from the Open Quantum Materials Database"}, "values": {"filled_shells": {"Sc 3d": {"electrons_per_atom": 2.2, "centre_eV": -1.97, "lower_mark_eV": -5.6, "upper_mark_eV": -0.2}, "Ag 4d": {"electrons_per_atom": 9.8, "centre_eV": -5.38, "lower_mark_eV": -6.0, "upper_mark_eV": -4.4}, "Au 5d": {"electrons_per_atom": 9.7, "centre_eV": -5.1, "lower_mark_eV": -5.8, "upper_mark_eV": -4.3}, "Zn 3d": {"electrons_per_atom": 10.0, "centre_eV": -7.49, "lower_mark_eV": -7.6, "upper_mark_eV": -7.4}}, "states_at_the_fermi_level_per_eV_per_atom": 0.53, "mean_states_per_eV_per_atom_in_ranges_from_the_fermi_level": {"−1.5 to 0 eV": 0.46, "−0.3 to 0 eV": 0.53, "0 to 0.3 eV": 0.5, "0 to 1.5 eV": 0.39}, "shares_at_the_fermi_level_percent": {"Sc 3d": 57, "Au 5d": 4, "Ag 4d": 1, "the rest": 38}, "states_at_the_fermi_level_per_eV_per_atom_of_its_element": {"Sc 3d": 1.21, "Ag 4d": 0.059, "Au 5d": 0.078, "Zn 3d": 0.011}}, "ground_state": {"method": "r²SCAN", "program": "our DFT code", "energy_above_hull_meV_per_atom": 3, "magnetic_order": "none"}, "notes_on_the_results": {"notes": ["Within 1.5 eV of the Fermi level the density of states, per eV and atom and averaged over about 0.1 eV, is highest (0.55) at −0.40 eV. Within 1.5 eV of the Fermi level it is lowest (0.28) at +0.65 eV."]}, "run_times": {"this_property": ["Our DFT code, r²SCAN single point with density of states (8 atoms, 384 k-points, 1,960-point k-mesh for the density of states): 26 s on 16 vCPUs (AMD EPYC)."]}}